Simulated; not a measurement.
{"formula": "C18H26N2O14S2", "space_group": "P-1", "property": "orbital make-up of the electronic states", "method": {"name": "r²SCAN+rVV10, with Löwdin's projections of the states", "program": "our DFT code", "known_error": "In our tests on 61 crystals, our DFT code and VASP agreed within 0.05 eV on a centre and 1 point on a share nine times in ten, but another choice of orbitals often changes a share by 10 to 60% of itself, and typically moves a centre by 0.1 eV, or by 0.3 for an early metal's d and 0.7 for a metal's p."}, "notes": ["Our DFT code projects the states on free atoms' orbitals, made orthogonal by Löwdin's method, and our own script averages over energy, so counts and shares are approximate.", "A shell's centre is the mean energy of the middle 80% of its filled states, over all its element's atoms, and its marks are the means around their 10% and 90% points. Its count includes its share of the bonds, so a formally empty shell has one too.", "Energies are from the valence-band top, and states are counted down to −12 eV. A shell may have gaps between its marks, so its centre is a mean and needn't be a level. Weight in a distant band can pull a mark far out, and the centre too.", "The shares of the highest filled and the lowest empty state are means over any states that are degenerate with them. Those within 0.3 eV can differ, since a flatter band nearby can outweigh that state.", "The rest of the states lies in shells that aren't named, such as most elements' outer s, or in no orbital, as between the atoms.", "The remaining notes are on the crystal's structure and ground state.", "In a crystal of molecules, the gap in r²SCAN+rVV10 was typically 35 to 45% narrower than by G₀W₀ in our tests."], "caution": "Some of these results are doubtful; see the notes after them.", "structure": {"cell": {"a": 6.746, "b": 6.999, "c": 12.548, "alpha": 97.59, "beta": 93.62, "gamma": 109.96}, "sites": [["C", "2i", 0.0606, 0.3573, 0.0562], ["C", "2i", 0.0746, 0.7552, 0.4948], ["C", "2i", 0.0805, 0.1352, 0.3142], ["C", "2i", 0.0868, 0.7149, 0.0482], ["C", "2i", 0.138, 0.9152, 0.6818], ["C", "2i", 0.1462, 0.2996, 0.501], ["C", "2i", 0.1563, 0.7028, 0.3936], ["C", "2i", 0.2141, 0.8603, 0.5873], ["C", "2i", 0.2217, 0.2434, 0.4047], ["H", "2i", 0.0258, 0.6448, 0.8731], ["H", "2i", 0, 0.7173, 0.1184], ["H", "2i", 0.1398, 0.0907, 0.2402], ["H", "2i", 0.1569, 0.2612, 0.0609], ["H", "2i", 0.2005, 0.8687, 0.048], ["H", "2i", 0.1997, 0.4218, 0.6468], ["H", "2i", 0.3036, 0.5801, 0.996], ["H", "2i", 0.307, 0.6236, 0.1305], ["H", "2i", 0.3826, 0.8992, 0.5837], ["H", "2i", 0.3916, 0.2893, 0.4029], ["H", "2i", 0.4198, 0.727, 0.334], ["H", "2i", 0.4146, 0.4848, 0.8407], ["H", "2i", 0.4493, 0.7227, 0.8563], ["O", "2i", 0.0413, 0.6195, 0.3074], ["O", "2i", 0.2117, 0.0531, 0.8889], ["O", "2i", 0.2849, 0.4069, 0.5868], ["O", "2i", 0.3639, 0.754, 0.4037], ["O", "2i", 0.4452, 0.6082, 0.8945], ["O", "2i", 0.4389, 0.2586, 0.7715], ["O", "2i", 0.4778, 0.9403, 0.8004], ["N", "2i", 0.2063, 0.5733, 0.0594], ["S", "2i", 0.3256, 0.047, 0.7953]], "relaxed_in": "r²SCAN+rVV10", "starting_structure": "a measured one from the Crystallography Open Database"}, "values": {"filled_shells": {"C 2p": {"electrons_per_atom": 2.7, "centre_eV": -5.18, "lower_mark_eV": -9.8, "upper_mark_eV": -1.2}, "H 1s": {"electrons_per_atom": 0.6, "centre_eV": -6.42, "lower_mark_eV": -10.5, "upper_mark_eV": -3.4}, "O 2p": {"electrons_per_atom": 4.8, "centre_eV": -3.92, "lower_mark_eV": -8.2, "upper_mark_eV": -1.4}, "N 2p": {"electrons_per_atom": 3.6, "centre_eV": -7.4, "lower_mark_eV": -10.8, "upper_mark_eV": -3.3}, "S 3p": {"electrons_per_atom": 1.5, "centre_eV": -6.97, "lower_mark_eV": -10.5, "upper_mark_eV": -4.4}}, "shares_within_0.3_eV_of_the_valence_band_top_percent": {"C 2p": 66, "O 2p": 33, "the rest": 1}, "shares_within_0.3_eV_of_the_conduction_band_bottom_percent": {"C 2p": 75, "O 2p": 20, "the rest": 4}, "shares_of_the_highest_filled_state_percent": {"C 2p": 67, "O 2p": 32, "the rest": 1}, "shares_of_the_lowest_empty_state_percent": {"C 2p": 72, "O 2p": 24, "the rest": 4}}, "ground_state": {"method": "r²SCAN+rVV10", "program": "our DFT code", "energy_above_hull_meV_per_atom": 155, "magnetic_order": "none"}, "notes_on_the_results": {"notes": ["What a shell has below the lowest energy that is counted, as in the 2s bands of N, O and F, is left out, so its count can be short. That limit may run through a band here, so the marks and centres of H 1s, N 2p and S 3p may depend on it.", "The remaining notes are on the crystal's structure and ground state.", "Its volume ends 5% smaller than in the measured structure from which it began. The calculation leaves out thermal and zero-point expansion."]}, "run_times": {"this_property": ["Our DFT code, r²SCAN+rVV10 single point with density of states (62 atoms, 48 k-points, 405-point k-mesh for the density of states): 3.7 min on 16 vCPUs (Intel Xeon)."]}}